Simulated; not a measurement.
{"material": "amorphous SiO₂/largely crystalline HfO₂ with an oxide layer of 75% Mo and 25% Ba", "family": "dipole layers between amorphous silica and largely crystalline hafnia", "design": {"dopant": "Mo", "codopant": "Ba", "share": 25}, "added_cations_1e14_per_cm2": {"Ba": 1.81, "Mo": 5.44}, "method": "Learned potentials made this structure. NEP89 quenched the two films, and PET-MAD relaxed them, and then, with every mass set to 25 u, melted the middle of the stack at 5000 K, held it at 3200 K for 4.5 ps, cooled it to 1400 K in 9 ps and then to 100 K, and relaxed it. r²SCAN at 500 eV (PAW, Γ point, dipole correction) then relaxed it for up to 12 steps, towards 0.12 eV/Å. Atoms tagged 0 stayed where the potentials put them, and those tagged 2 moved as one body. The undoped stacks' and crystalline oxides' values were calculated beforehand in the DFT code, with the same PAW files. A threshold shift is the vacuum step of a blank, which is the same stack with a layer of HfO₂, less this stack's.", "check_against_measurements": "This method missed its check: for six elements, differences between mean shifts were 0.32 V off, where 0.25 was allowed and predicting no change gives 0.44. That supports a large change's direction, and not its size. The other quantities are unchecked. No measured shift was compared for Ba. No measured shift was compared for Mo.", "limits": "There is no silicon channel, gate metal or fixed charge, and the layer was put at the interface by hand. The potentials have no explicit long-range electrostatics. PET-MAD's energies favour large dipoles more than r²SCAN's do, so it probably exaggerates differences between layers. The slab's free faces can set its gap. The melt's height is fixed by an assumed volume for each oxide, which the added thickness mostly repeats.", "note": "This is one small glass. Its step scatters from glass to glass by 0.6 to 1.2 V, depending on the layer, so only the mean of many is a prediction. A state's shares are as the DFT code divides it among the atoms, and another division would give other shares.", "zero_of_the_shifts": "The blank only adds HfO₂ to HfO₂, which should shift nothing, yet its vacuum step lies 0.26 ± 0.05 V from that of the stack with no layer, for an unknown cause. So the zero of these shifts is unsure by about that much, and those from the blank were mostly more negative than the measured ones.", "threshold_shift_of_all_cells_V": {"mean": -0.727, "standard_error": 0.089, "cells": 125, "mean_from_the_stack_with_no_layer": -0.458}, "r2SCAN": {"vacuum_step_hafnia_less_silica_eV": -0.746, "slab_gap_eV": 1.853, "highest_filled_state_shares": {"O": 0.95, "Si": 0.03, "Hf": 0.0, "Mo": 0.0, "Ba": 0.02}, "lowest_empty_state_shares": {"O": 0.4, "Si": 0.0, "Hf": 0.0, "Mo": 0.6, "Ba": 0.0}, "threshold_shift_V": -0.957, "largest_force_left_eV_per_angstrom": 0.111, "dopants": {"Ba": {"effective_coordination_number": 4.4, "oxygen_bond_angstrom": 2.661, "share_of_its_oxygens_on_Si": 0.44, "share_of_its_oxygens_on_Hf": 0.0}, "Mo": {"effective_coordination_number": 3.99, "oxygen_bond_angstrom": 1.787, "share_of_its_oxygens_on_Si": 0.09, "share_of_its_oxygens_on_Hf": 0.36}}, "Si_O_Si_bridges": 47, "oxygens_on_one_Si": 3, "O_O_bonds": 0}, "structure_from_the_learned_potentials": {"cell_angstrom": [10.5, 10.5, 30.0], "elements": "O O O O O Si Si Si Si O Si Si O O O O O O O O Si Si O O Si Si O O O O Si O O Si Si O O Si O O Si Si Si Si O Si O O O O O O Si Si O O O Si O O O O O Si O O O O O Si O O Hf O Hf Hf Hf Hf O O O O O O O O O O O Hf O O O O O O O O O O O O O O Hf Hf Hf O O O O O Hf Hf Hf O O O O O Hf Hf Hf Hf Hf Hf O Hf O Hf Hf O O O O O Hf Hf O O Hf O O O O O O O O Mo O O O Mo Mo O Mo O Mo O O O O O O Ba O O Mo Ba O O", "tags": "0110100111100100111001010110001111000011111110111000011100000000001110012211112111212112212221211212122112122121212112121221222211221111212221121111111111111111111111111111", "positions_angstrom": [[1.5, 6.109, 8.389], [0.228, 2.062, 11.098], [0.072, 10.07, 11.648], [9.453, 1.032, 5.062], [9.763, 7.703, 12.085], [4.208, 8.184, 6.067], [9.647, 2.476, 5.857], [8.742, 6.57, 12.664], [0.382, 8.52, 11.258], [3.688, 9.474, 10.362], [7.355, 3.762, 9.235], [3.072, 6.487, 8.256], [7.533, 4.379, 7.758], [9.439, 5.181, 12.156], [8.498, 3.562, 5.444], [2.8, 2.696, 7.381], [2.223, 1.659, 9.66], [1.011, 4.268, 10.718], [4.568, 7.649, 12.05], [9.347, 2.106, 7.42], [7.524, 4.675, 6.172], [9.933, 4.712, 10.66], [7.769, 8.031, 7.501], [3.521, 3.665, 10.622], [6.704, 9.218, 7.531], [0.171, 6.936, 8.734], [7.197, 6.755, 12.11], [3.265, 4.152, 5.297], [8.193, 6.123, 5.788], [9.105, 8.671, 5.261], [1.841, 2.75, 10.887], [5.909, 2.71, 11.714], [9.318, 0.387, 9.513], [6.818, 1.592, 10.954], [9.963, 10.041, 5.574], [0.976, 9.902, 5.054], [5.645, 8.907, 6.346], [2.952, 1.328, 8.246], [5.858, 0.296, 10.83], [2.296, 2.468, 12.437], [5.66, 6.553, 12.614], [3.423, 7.983, 10.94], [9.723, 0.858, 11.0], [5.04, 3.941, 11.032], [9.77, 5.989, 9.659], [2.338, 2.895, 5.825], [8.241, 1.193, 11.659], [3.492, 6.837, 9.808], [6.064, 4.527, 9.882], [3.351, 7.867, 7.42], [0.69, 3.065, 5.692], [9.98, 10.101, 7.196], [4.397, 5.188, 5.935], [4.963, 10.194, 9.635], [5.858, 9.074, 8.906], [5.014, 5.113, 12.206], [5.934, 4.643, 5.732], [2.359, 10.478, 5.669], [3.961, 5.355, 7.503], [3.424, 9.337, 5.247], [2.252, 0.192, 7.301], [2.692, 1.472, 5.074], [4.458, 0.77, 8.51], [8.807, 7.499, 6.394], [10.143, 7.243, 7.257], [4.354, 6.725, 5.32], [0.394, 8.267, 9.655], [8.742, 3.789, 10.081], [7.021, 2.167, 9.418], [9.003, 0.622, 7.977], [7.481, 0.161, 7.548], [1.948, 8.116, 11.722], [3.987, 4.957, 24.517], [5.137, 3.206, 24.942], [8.271, 8.511, 20.812], [5.719, 3.079, 19.476], [0.254, 6.801, 19.503], [0.404, 10.207, 19.607], [10.386, 3.215, 24.946], [1.677, 1.471, 19.454], [6.83, 6.774, 21.243], [1.584, 3.269, 21.316], [2.694, 3.213, 24.893], [9.704, 1.507, 19.223], [5.457, 4.957, 23.128], [1.578, 6.626, 21.179], [2.73, 4.974, 16.104], [5.456, 8.458, 23.126], [10.383, 10.214, 24.941], [5.586, 10.23, 19.558], [7.941, 10.213, 24.891], [7.983, 8.462, 22.934], [5.458, 1.46, 23.123], [1.83, 4.722, 19.127], [2.692, 10.21, 24.888], [9.422, 10.24, 21.049], [1.646, 8.458, 19.312], [2.736, 1.465, 22.933], [9.345, 3.206, 21.114], [2.734, 8.464, 22.929], [9.727, 4.937, 19.338], [5.134, 10.209, 24.938], [5.131, 6.707, 24.941], [6.747, 5.001, 19.338], [5.75, 6.877, 19.468], [1.322, 10.215, 23.415], [3.08, 1.447, 20.832], [7.985, 4.961, 22.936], [10.382, 6.711, 24.942], [0.192, 6.499, 17.299], [7.94, 6.716, 24.892], [4.134, 10.182, 21.053], [6.575, 3.209, 23.416], [8.28, 1.449, 20.824], [1.325, 3.216, 23.418], [4.452, 1.458, 19.318], [9.345, 6.736, 21.011], [7.986, 1.464, 22.935], [6.86, 10.196, 21.271], [7.944, 3.213, 24.893], [2.952, 4.908, 20.85], [3.984, 8.458, 24.514], [9.235, 8.462, 24.519], [8.222, 4.97, 20.796], [6.571, 6.709, 23.417], [9.238, 4.961, 24.52], [2.69, 6.714, 24.884], [3.99, 1.459, 24.517], [4.15, 6.509, 20.699], [0.318, 3.185, 19.696], [6.573, 10.21, 23.416], [0.206, 8.464, 23.129], [4.168, 3.32, 20.919], [6.842, 3.202, 21.237], [1.627, 10.157, 21.277], [4.446, 8.49, 19.264], [9.238, 1.464, 24.52], [3.02, 8.43, 20.746], [0.208, 1.468, 23.13], [2.736, 4.959, 22.932], [1.32, 6.713, 23.413], [4.278, 4.353, 18.437], [6.95, 1.411, 19.352], [0.206, 4.963, 23.127], [6.948, 8.506, 19.282], [9.298, 4.353, 15.934], [6.53, 8.666, 15.38], [5.593, 6.81, 17.22], [4.952, 0.575, 14.61], [7.472, 3.222, 16.048], [3.214, 2.402, 16.774], [0.709, 1.532, 15.143], [6.339, 2.882, 17.32], [2.808, 3.906, 17.454], [9.847, 6.042, 15.823], [5.469, 10.374, 17.422], [0.077, 1.583, 16.741], [9.676, 8.499, 19.26], [5.104, 9.811, 15.787], [6.816, 4.935, 15.69], [0.593, 6.143, 14.631], [0.468, 0.01, 17.408], [8.224, 6.948, 16.661], [8.807, 1.851, 16.567], [0.798, 3.102, 17.511], [2.51, 0.285, 13.534], [8.569, 6.642, 14.285], [6.978, 2.449, 14.651], [6.632, 6.803, 15.829], [2.493, 4.786, 13.394], [3.567, 9.04, 15.665], [5.562, 6.608, 14.226]]}, "structure_after_r2SCAN": {"cell_angstrom": [10.5, 10.5, 30.0], "elements": "O O O O O Si Si Si Si O Si Si O O O O O O O O Si Si O O Si Si O O O O Si O O Si Si O O Si O O Si Si Si Si O Si O O O O O O Si Si O O O Si O O O O O Si O O O O O Si O O Hf O Hf Hf Hf Hf O O O O O O O O O O O Hf O O O O O O O O O O O O O O Hf Hf Hf O O O O O Hf Hf Hf O O O O O Hf Hf Hf Hf Hf Hf O Hf O Hf Hf O O O O O Hf Hf O O Hf O O O O O O O O Mo O O O Mo Mo O Mo O Mo O O O O O O Ba O O Mo Ba O O", "tags": "0110100111100100111001010110001111000011111110111000011100000000001110012211112111212112212221211212122112122121212112121221222211221111212221121111111111111111111111111111", "positions_angstrom": [[1.5, 6.109, 8.389], [0.238, 2.066, 11.111], [0.056, 10.072, 11.635], [9.453, 1.032, 5.062], [9.744, 7.697, 12.011], [4.208, 8.184, 6.067], [9.647, 2.476, 5.857], [8.717, 6.56, 12.557], [0.375, 8.533, 11.226], [3.675, 9.481, 10.336], [7.351, 3.74, 9.216], [3.072, 6.487, 8.256], [7.533, 4.379, 7.758], [9.424, 5.163, 12.1], [8.498, 3.562, 5.444], [2.8, 2.696, 7.381], [2.207, 1.633, 9.655], [1.003, 4.262, 10.65], [4.57, 7.666, 12.012], [9.347, 2.106, 7.42], [7.524, 4.675, 6.172], [9.929, 4.699, 10.61], [7.769, 8.031, 7.501], [3.505, 3.651, 10.517], [6.704, 9.218, 7.531], [0.174, 6.94, 8.726], [7.188, 6.738, 11.961], [3.265, 4.152, 5.297], [8.193, 6.123, 5.788], [9.105, 8.671, 5.261], [1.855, 2.766, 10.852], [5.873, 2.712, 11.663], [9.321, 0.404, 9.513], [6.806, 1.591, 10.942], [9.963, 10.041, 5.574], [0.976, 9.902, 5.054], [5.645, 8.907, 6.346], [2.952, 1.328, 8.246], [5.856, 0.287, 10.827], [2.325, 2.53, 12.398], [5.665, 6.541, 12.504], [3.411, 7.995, 10.918], [9.719, 0.876, 11.002], [5.013, 3.93, 10.954], [9.758, 5.994, 9.634], [2.338, 2.895, 5.825], [8.232, 1.209, 11.65], [3.492, 6.835, 9.804], [6.053, 4.51, 9.827], [3.351, 7.867, 7.42], [0.69, 3.065, 5.692], [9.98, 10.101, 7.196], [4.397, 5.188, 5.935], [4.964, 10.192, 9.628], [5.86, 9.069, 8.905], [4.98, 5.124, 12.097], [5.934, 4.643, 5.732], [2.359, 10.478, 5.669], [3.961, 5.355, 7.503], [3.424, 9.337, 5.247], [2.252, 0.192, 7.301], [2.692, 1.472, 5.074], [4.458, 0.77, 8.51], [8.807, 7.499, 6.394], [10.143, 7.243, 7.257], [4.354, 6.725, 5.32], [0.401, 8.281, 9.625], [8.748, 3.766, 10.038], [7.018, 2.148, 9.4], [9.003, 0.622, 7.977], [7.481, 0.161, 7.548], [1.938, 8.125, 11.695], [4.06, 4.856, 24.271], [5.21, 3.106, 24.696], [8.332, 8.421, 20.57], [5.776, 2.984, 19.218], [0.31, 6.718, 19.295], [0.46, 10.106, 19.358], [10.46, 3.115, 24.7], [1.731, 1.373, 19.198], [6.898, 6.674, 20.998], [1.656, 3.163, 21.069], [2.768, 3.113, 24.647], [9.752, 1.433, 18.941], [5.53, 4.857, 22.882], [1.646, 6.528, 20.939], [2.728, 5.029, 15.942], [5.529, 8.358, 22.88], [10.456, 10.114, 24.695], [5.64, 10.137, 19.33], [8.014, 10.113, 24.645], [8.056, 8.362, 22.688], [5.531, 1.36, 22.877], [1.901, 4.599, 18.89], [2.765, 10.11, 24.642], [9.489, 10.162, 20.79], [1.705, 8.366, 19.073], [2.809, 1.365, 22.688], [9.414, 3.106, 20.875], [2.807, 8.364, 22.683], [9.786, 4.841, 19.106], [5.207, 10.109, 24.692], [5.204, 6.607, 24.695], [6.807, 4.912, 19.083], [5.803, 6.785, 19.245], [1.395, 10.115, 23.17], [3.132, 1.358, 20.582], [8.058, 4.861, 22.69], [10.456, 6.611, 24.696], [0.277, 6.412, 17.129], [8.013, 6.615, 24.646], [4.197, 10.1, 20.82], [6.648, 3.109, 23.17], [8.335, 1.361, 20.57], [1.398, 3.115, 23.172], [4.504, 1.366, 19.068], [9.406, 6.641, 20.782], [8.06, 1.364, 22.689], [6.93, 10.111, 21.022], [8.017, 3.112, 24.647], [3.013, 4.814, 20.628], [4.058, 8.358, 24.268], [9.308, 8.362, 24.273], [8.281, 4.874, 20.552], [6.644, 6.609, 23.171], [9.311, 4.861, 24.274], [2.764, 6.614, 24.638], [4.063, 1.359, 24.271], [4.208, 6.406, 20.459], [0.374, 3.09, 19.463], [6.646, 10.11, 23.17], [0.279, 8.364, 22.883], [4.234, 3.241, 20.648], [6.909, 3.105, 20.976], [1.695, 10.067, 21.021], [4.502, 8.402, 19.046], [9.312, 1.364, 24.274], [3.079, 8.342, 20.509], [0.281, 1.368, 22.884], [2.809, 4.859, 22.686], [1.393, 6.613, 23.167], [4.35, 4.274, 18.149], [7.007, 1.323, 19.089], [0.279, 4.863, 22.881], [7.003, 8.41, 19.049], [9.336, 4.326, 15.753], [6.623, 8.662, 15.114], [5.646, 6.864, 17.028], [5.043, 0.61, 14.434], [7.517, 3.208, 15.826], [3.237, 2.404, 16.418], [0.674, 1.444, 14.964], [6.349, 2.792, 17.046], [2.858, 3.867, 17.207], [9.86, 6.032, 15.679], [5.507, 10.281, 17.192], [0.048, 1.492, 16.562], [9.731, 8.4, 19.025], [5.188, 9.786, 15.539], [6.882, 4.959, 15.621], [0.558, 6.211, 14.444], [0.45, -0.108, 17.165], [8.323, 6.999, 16.514], [8.781, 1.792, 16.324], [0.842, 2.996, 17.271], [2.547, 0.317, 13.447], [8.522, 6.627, 14.166], [7.034, 2.556, 14.367], [6.721, 6.822, 15.664], [2.496, 4.869, 13.309], [3.658, 9.007, 15.342], [5.607, 6.556, 14.112]]}, "run_times": ["melt and quench of 2 cells with the learned potential PET-MAD, 64 runs (172 atoms): 2,215 to 5,011 s each on 4 vCPUs (AMD EPYC, Intel Xeon).", "r²SCAN relaxation, 128 runs (172 atoms): 112 to 2,247 s each on 16 vCPUs (AMD EPYC, Intel Xeon).", "HSE06 single point, 4 runs (172 atoms): 556 to 752 s each on 16 vCPUs (AMD EPYC, Intel Xeon)."]}